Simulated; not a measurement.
{"formula": "Th2Ni4ZnSi3", "space_group": "P-4m2", "property": "optical response and colour of a metal", "method": {"name": "r²SCAN", "program": "dft", "known_error": "In our tests on 21 metals, its reflectance near 633 nm missed the measured one by 4 percentage points in the median, but by 19 to 28 in copper, TiN and AuAl₂, and in an earlier test by 38 in VN."}, "notes": ["The spectrum is that of independent particles, without local fields or spin–orbit coupling. The free electrons' damping isn't calculated, but taken as 0.1 eV. The transitions between bands are smeared by 0.1 eV, and their lifetimes, which would smooth peaks and dips, are left out.", "A reflectance is a flat surface's at normal incidence, and the colour is that of its mirror reflection in daylight. They and ε are means over polarisations. The film is free-standing and has that mean ε, and the sunlight is AM1.5G. The sphere is far smaller than the wavelength, and a value for a range is a mean over photon energy.", "The lowest plasmon is taken as the first energy at which ε₁ rises through zero with an ε₂ under 2, or under 5 if that zero is sharp. The strongest peak of energy loss can lie far higher. Over 8 eV ε₁ often grazes zero, so the plasmon can be many eV wide, and another zero could have counted. Its energy hasn't been tested against measurement."], "values": {"unscreened_plasma_energy_of_free_electrons_eV": 3.41, "least_unscreened_plasma_energy_over_polarisations_eV": 2.48, "polarisation_of_plasmon_and_onset": "across c", "lowest_plasmon_eV": 15.84, "interband_onset_eV": null, "reflectance_percent": {"450 nm": 48, "550 nm": 49, "633 nm": 51, "650 nm": 50}, "permittivity_at_633_nm": {"ε1": 1.9, "ε2": 19}, "interband_ε2": {"0.5 eV": 69, "0.75 eV": 54, "1 eV": 33, "1.25 eV": 24, "1.5 eV": 17, "2 eV": 18, "3 eV": 13, "5 eV": 12}, "colour_CIELAB": {"L*": 76, "a*": 0, "b*": 1, "C*": 1}, "sunlight_absorbed_by_an_opaque_piece_percent": 44, "daylight_through_a_10_nm_film_percent": 26, "width_of_hyperbolic_range_eV": 0.0, "absorption_of_a_small_sphere_in_water_um2_per_um3": {"400 to 700 nm": 16, "700 to 1350 nm": 6.5}, "mean_interband_ε2_from_800_to_2500_nm": 37}, "structure": {"cell": {"a": 4.072, "c": 9.542}, "sites": [["Th", "2g", 0, 0.5, 0.2436], ["Ni", "1a", 0, 0, 0], ["Ni", "1b", 0.5, 0.5, 0], ["Ni", "2g", 0, 0.5, 0.63], ["Zn", "1c", 0.5, 0.5, 0.5], ["Si", "1d", 0, 0, 0.5], ["Si", "2g", 0, 0.5, 0.8749]], "relaxed_in": "r²SCAN", "starting_structure": "a calculated one from the Alexandria database"}, "ground_state": {"method": "r²SCAN", "program": "dft", "energy_above_hull_meV_per_atom": 0, "magnetic_order": "none"}, "notes_on_the_results": {"notes": ["The free electrons' plasma energy is 3.41 eV (3.8 across c and 2.5 along c). The plasmon is given for light polarised across c, where the crystal conducts best. That polarisation's ε₁ first rises through zero at 1.48 eV, but with an ε₂ of 18 that is too damped to count as a plasmon. The lowest zero that is sharp, or has little loss, is the plasmon at 15.84 eV.", "Up to 8 eV, the mean ε₂ of the transitions between bands has a local peak of 12 at 4.9 eV. For light polarised across c, the ε₂ of the transitions between bands is already over 1 at 0.3 eV, the lowest energy that is looked at, so no onset is given. A clear window, in which it stays under 1 just above the plasmon, is looked for only where the plasmon lies under 5 eV.", "At 633 nm, depending on the polarisation, it reflects 54% across c and 44% along c, a contrast of 9 points by the unrounded values.", "Between 0.5 and 5 eV, a small sphere of it in water absorbs with its most prominent peak at 3.96 eV, where its cross-section for each volume is 41 μm² per μm³ and ε is 0.92 + 7.9i for the polarisation that absorbs most. The sphere's plasmon needs ε₁ near −3.5 and a small ε₂.", "From 2.29 eV to 3.39 eV, ε₁ is negative for one polarisation and positive for another, and that is the widest of several such stretches. But to count as hyperbolic it has to be larger in size than ε₂ in both, and no such range is 0.05 eV wide. Within that stretch it comes nearest at 2.64 eV, where ε is −1.1 + 15i across c and 2.3 + 15i along c."]}, "run_times": {"this_property": ["r²SCAN single point with independent-particle optics (10 atoms, 384 k-points, 192-point k-mesh for the optics, 155 bands, k·p interpolation between the k-points): 55 s on 4 vCPUs (AMD EPYC)."]}}